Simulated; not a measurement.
{"formula": "La6SbSe5", "space_group": "C2/m", "property": "relaxed structure and formation energy", "method": {"name": "r²SCAN+rVV10", "program": "dft"}, "notes": ["A learned potential took the relaxation's first steps, and DFT finished it. No distortion of lower symmetry was looked for, except any that an order of spins or orbitals brings, so the crystal may be unstable against one.", "The values with spin–orbit coupling rest on a further run, with no atom moved. All the others leave it out.", "The hull is built from a list of measured and predicted phases of these elements, in the same method. Most of those were relaxed by a learned potential and then loosely by DFT, which in a few left the potential's cell as it was.", "The states at the Fermi level are averaged over about 0.1 eV.", "A label such as La1 counts that element's sites, in the structure's order.", "The formation energy is relative to double hcp La, rhombohedral Sb and trigonal Se.", "Our list of phases has no other structure of this formula, so none was compared."], "values": {"formation_energy_eV_per_atom": -2.146, "energy_above_hull_meV_per_atom": 6, "cohesive_energy_eV_per_atom": 5.62, "band_gap_eV": 0.0, "states_at_fermi_level_per_eV_per_atom": 0.52, "unenhanced_sommerfeld_coefficient_mJ_per_K2_per_mol_of_atoms": 1.24, "density_g_per_cm3": 6.4, "volume_Å3_per_atom": 29.21, "magnetic_order": "none", "formation_energy_with_spin_orbit_eV_per_atom": -2.146, "band_gap_with_spin_orbit_eV": 0.0, "states_at_fermi_level_with_spin_orbit_per_eV_per_atom": 0.53, "dimensions_of_bonding": 3, "is_polar": false, "nearest_neighbours_Å": {"La–Se": 3.01, "La–Sb": 3.15}, "neighbours": {"La1": "5 Se (1 at 3.01, 2 at 3.05 and 2 at 3.08 Å) and 1 Sb at 3.15 Å", "La2": "5 Se at 3.04 to 3.09 Å and 1 Sb at 3.15 Å", "Sb": "6 La at 3.15 Å [octahedron]", "Se1": "6 La (2 at 3.01 and 4 at 3.07 Å)", "Se2": "6 La (4 at 3.08 and 2 at 3.09 Å)", "Se3": "6 La (2 at 3.04, 2 at 3.05 and 2 at 3.08 Å)"}, "lowest_mixture_of_other_formulas": [{"formula": "LaSe", "space_group": "Fm-3m", "share_of_atoms": 0.75, "formation_energy_eV_per_atom": -2.274, "structure_is_from": "the Materials Project"}, {"formula": "La3Sb2Se", "space_group": "Fddd", "share_of_atoms": 0.25, "formation_energy_eV_per_atom": -1.783, "structure_is_from": "Alexandria"}], "energy_above_that_mixture_meV_per_atom": 6}, "structure": {"cell": {"a": 7.55, "b": 13.058, "c": 7.543, "beta": 109.47}, "sites": [["La", "4i", 0.2562, 0, 0.7451], ["La", "8j", 0.2438, 0.3296, 0.7428], ["Sb", "2a", 0, 0, 0], ["Se", "2d", 0, 0.5, 0.5], ["Se", "4g", 0, 0.3327, 0], ["Se", "4h", 0, 0.163, 0.5]], "relaxed_in": "r²SCAN+rVV10", "before_relaxation": {"source": "a calculated one from the Alexandria database", "space_group": "C2/m", "cell": {"a": 7.564, "b": 13.104, "c": 7.575, "beta": 109.48}, "sites": [["La", "4i", 0.2567, 0, 0.7457], ["La", "8j", 0.2438, 0.3295, 0.743], ["Sb", "2a", 0, 0, 0], ["Se", "2d", 0, 0.5, 0.5], ["Se", "4g", 0, 0.3326, 0], ["Se", "4h", 0, 0.1627, 0.5]]}}, "notes_on_the_results": {"notes": ["Through its 5 Se, each La shares edges with 8 La, and corners with 9 La (La–Se–La 93 to 180°). That count leaves out Sb.", "The relaxed crystal is itself among the listed phases, one from Alexandria.", "No lower state came from starting with parallel or opposed spins."], "on_the_method": {"known_error": "On compounds with a large volume per atom in our tests, it missed measured formation enthalpies by 0.06 eV per atom and volumes by 1.7% on average. Its competing phases and elements may have used any of our builds. Put on one zero, their energies agreed within 0.13 meV per atom in nine of ten, but about one magnetic run in fifty ended in another state."}}, "run_times": {"relaxation_and_ground_state": ["The learned potential PET-MAD, first guess at the structure, which DFT may not use (12 atoms): 18 s on 4 vCPUs (AMD EPYC).", "r²SCAN+rVV10 single point (12 atoms, 3×3×3 k-mesh, spin-polarised): 23 s on 4 vCPUs (AMD EPYC).", "r²SCAN+rVV10 single point, 11 runs: from 8 s (12 atoms, 96 k-points, light settings) to 20 s (24 atoms, 48 k-points, spin-polarised, light settings) on 16 vCPUs (AMD EPYC), summing to 2.8 min.", "r²SCAN+rVV10 relaxation, 2 runs (12 atoms): 19 s (5×5×5 k-mesh, 5 steps) and 33 s (294 k-points, 4 steps) on 16 vCPUs (AMD EPYC).", "r²SCAN+rVV10 single point with band energies (12 atoms, 135 k-points, bands at 192 k-points): 20 s on 16 vCPUs (AMD EPYC).", "r²SCAN+rVV10 single point with density of states (12 atoms, 63 k-points, 504-point k-mesh for the density of states): 23 s on 16 vCPUs (AMD EPYC).", "r²SCAN+rVV10+SOC single point with density of states (12 atoms, 63 k-points, 504-point k-mesh for the density of states): 97 s on 16 vCPUs (AMD EPYC).", "Together these used 98 vCPU-minutes."]}}